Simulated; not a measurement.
{"material": "amorphous SiO₂/largely crystalline HfO₂ with an oxide layer of 75% Sc and 25% Al", "family": "dipole layers between amorphous silica and largely crystalline hafnia", "design": {"dopant": "Sc", "codopant": "Al", "share": 25}, "added_cations_1e14_per_cm2": {"Al": 1.81, "Sc": 5.44}, "method": "Learned potentials made this structure. NEP89 quenched the two films, and PET-MAD relaxed them, and then, with every mass set to 25 u, melted the middle of the stack at 5000 K, held it at 3200 K for 4.5 ps, cooled it to 1400 K in 9 ps and then to 100 K, and relaxed it. r²SCAN at 500 eV (PAW, Γ point, dipole correction) then relaxed it for up to 12 steps, towards 0.12 eV/Å. Atoms tagged 0 stayed where the potentials put them, and those tagged 2 moved as one body. The undoped stacks' and crystalline oxides' values were calculated beforehand in the DFT code, with the same PAW files. A threshold shift is the vacuum step of a blank, which is the same stack with a layer of HfO₂, less this stack's.", "check_against_measurements": "This method missed its check: for six elements, differences between mean shifts were 0.32 V off, where 0.25 was allowed and predicting no change gives 0.44. That supports a large change's direction, and not its size. The other quantities are unchecked. Measured with Al alone, in other stacks: +40 mV for each 10¹⁴/cm² (Suarez-Segovia et al., IEEE Electron Device Letters), and +0.12 V for 0.56 nm of its oxide (Zheng et al., IEEE Transactions on Electron Devices, 2022). Measured with Sc alone, in other stacks: −0.05 V for a whole film of its oxide, with fixed charge taken out (Adachi et al., ECS Transactions 11(4), 157, 2007).", "limits": "There is no silicon channel, gate metal or fixed charge, and the layer was put at the interface by hand. The potentials have no explicit long-range electrostatics. PET-MAD's energies favour large dipoles more than r²SCAN's do, so it probably exaggerates differences between layers. The slab's free faces can set its gap. The melt's height is fixed by an assumed volume for each oxide, which the added thickness mostly repeats.", "note": "This is one small glass. Its step scatters from glass to glass by 0.6 to 1.2 V, depending on the layer, so only the mean of many is a prediction. A state's shares are as the DFT code divides it among the atoms, and another division would give other shares.", "zero_of_the_shifts": "The blank only adds HfO₂ to HfO₂, which should shift nothing, yet its vacuum step lies 0.26 ± 0.05 V from that of the stack with no layer, for an unknown cause. So the zero of these shifts is unsure by about that much, and those from the blank were mostly more negative than the measured ones. This layer's mean shift is negative from the blank and positive from the stack with no layer, so the calculation doesn't show which way it moves a threshold.", "threshold_shift_of_all_cells_V": {"mean": -0.063, "standard_error": 0.067, "cells": 127, "mean_from_the_stack_with_no_layer": 0.198}, "left_out_of_the_mean_because": "the gap was under 0.2 eV", "r2SCAN": {"vacuum_step_hafnia_less_silica_eV": -1.346, "slab_gap_eV": 0.005, "highest_filled_state_shares": {"O": 0.88, "Si": 0.09, "Hf": 0.02, "Sc": 0.01, "Al": 0.0}, "lowest_empty_state_shares": {"O": 0.71, "Si": 0.27, "Hf": 0.01, "Sc": 0.01, "Al": 0.0}, "threshold_shift_V": -0.042, "largest_force_left_eV_per_angstrom": 0.053, "dopants": {"Al": {"effective_coordination_number": 4.12, "oxygen_bond_angstrom": 1.804, "share_of_its_oxygens_on_Si": 0.33, "share_of_its_oxygens_on_Hf": 0.56}, "Sc": {"effective_coordination_number": 5.29, "oxygen_bond_angstrom": 2.106, "share_of_its_oxygens_on_Si": 0.48, "share_of_its_oxygens_on_Hf": 0.67}}, "Si_O_Si_bridges": 37, "oxygens_on_one_Si": 20, "O_O_bonds": 0}, "structure_from_the_learned_potentials": {"cell_angstrom": [10.5, 10.5, 29.0], "elements": "O O O Si O O Si Si O O O O O O Si O O Si Si O O O Si O O Si Si Si Si O O O Si Si O O O O O O O O O Si O Si O O O O O O Si Si Si O Si O Si O Si O O Si O Si Si O O O O O O O Hf O O O Hf O O O Hf O O O O Hf Hf Hf O Hf Hf Hf O Hf Hf O Hf O Hf Hf O O O Hf Hf O O O O O Hf O O O Hf O O O Hf Hf O Hf O Hf Hf O O O O O O O O O Hf O O O O O O O Sc Al O O O O O Sc Sc O Sc O Sc O Sc O Al O O O", "tags": "00101011101100111000011000001111010101111000110011001100011111110000110021212221121112122211212111211121221221111212221222212111111222112222121211111111111111111111", "positions_angstrom": [[1.993, 1.491, 9.065], [4.124, 2.274, 7.668], [9.03, 9.373, 14.887], [9.264, 4.665, 6.144], [9.155, 9.103, 10.356], [5.684, 2.677, 5.637], [4.649, 9.905, 9.718], [2.975, 3.4, 11.703], [8.126, 0.994, 10.428], [8.797, 4.752, 7.699], [7.685, 7.078, 10.566], [2.803, 7.885, 16.383], [2.145, 7.383, 8.128], [10.11, 0.345, 8.821], [5.37, 5.494, 8.713], [7.616, 9.002, 12.432], [3.153, 3.483, 10.087], [0.971, 0.713, 8.058], [4.201, 2.12, 6.062], [4.209, 0.537, 5.7], [8.827, 8.846, 6.154], [1.689, 2.757, 12.416], [8.716, 10.357, 9.432], [0.707, 1.694, 6.775], [6.186, 9.282, 6.133], [2.077, 8.446, 6.896], [9.853, 7.606, 6.463], [4.667, 9.713, 6.521], [5.027, 1.103, 12.047], [3.338, 7.97, 12.585], [9.361, 2.411, 12.375], [6.564, 4.491, 9.316], [0.854, 7.152, 9.093], [8.422, 2.46, 11.062], [7.365, 2.613, 7.768], [4.305, 4.91, 7.793], [4.688, 10.034, 8.11], [3.227, 9.513, 10.426], [3.235, 2.396, 15.027], [8.882, 3.885, 14.527], [1.556, 10.079, 12.59], [10.065, 7.369, 8.09], [2.804, 2.816, 5.489], [7.881, 3.848, 8.685], [5.152, 0.764, 10.461], [3.038, 3.086, 19.797], [1.689, 9.894, 7.5], [1.978, 3.761, 7.766], [4.342, 2.569, 12.1], [6.199, 6.898, 8.341], [3.549, 8.567, 6.22], [7.71, 10.076, 8.157], [2.912, 9.437, 12.053], [10.334, 6.496, 13.609], [2.926, 2.761, 8.635], [8.186, 3.61, 5.471], [1.425, 3.113, 6.381], [5.737, 8.806, 10.193], [8.548, 8.102, 11.49], [4.917, 9.641, 17.249], [6.242, 7.323, 9.921], [3.95, 0.083, 12.751], [6.333, 0.992, 12.977], [1.812, 9.201, 16.633], [9.304, 6.249, 5.727], [7.235, 2.443, 6.145], [7.643, 9.903, 6.546], [7.726, 0.898, 5.855], [8.917, 3.389, 9.838], [1.197, 7.232, 14.135], [0.268, 4.088, 5.81], [0.856, 7.983, 5.912], [8.193, 4.868, 23.477], [8.03, 1.217, 14.946], [1.649, 3.115, 23.101], [6.059, 8.603, 14.831], [8.191, 1.368, 23.472], [0.178, 10.116, 21.715], [9.564, 8.365, 22.002], [9.391, 1.357, 19.782], [7.365, 8.235, 17.984], [0.176, 3.117, 21.714], [2.894, 6.342, 13.649], [0.575, 2.247, 14.706], [6.839, 5.522, 19.151], [2.901, 10.123, 21.517], [4.301, 8.485, 19.846], [1.65, 10.116, 23.103], [1.65, 6.614, 23.096], [6.901, 6.615, 23.104], [2.392, 9.548, 18.165], [9.986, 3.031, 18.76], [4.316, 8.368, 21.999], [3.022, 7.561, 18.475], [2.944, 8.368, 23.469], [5.339, 4.729, 18.221], [8.451, 4.867, 16.216], [6.44, 0.202, 19.236], [6.897, 3.115, 23.101], [9.206, 8.376, 19.879], [7.332, 9.986, 14.074], [1.732, 3.073, 16.472], [0.501, 1.367, 23.529], [4.668, 6.546, 17.746], [2.944, 4.865, 23.467], [9.564, 1.366, 22.002], [4.409, 4.061, 15.313], [5.753, 8.369, 23.529], [5.426, 3.115, 21.711], [4.62, 6.198, 14.712], [9.007, 10.201, 17.395], [3.733, 3.655, 17.253], [5.823, 7.962, 16.833], [2.902, 6.617, 21.513], [0.277, 4.394, 16.747], [5.428, 6.617, 21.715], [4.311, 1.365, 22.001], [0.503, 4.868, 23.527], [7.096, 3.176, 11.675], [8.152, 10.116, 21.518], [6.899, 10.116, 23.101], [9.562, 4.866, 22.002], [8.194, 8.366, 23.475], [4.554, 10.3, 19.047], [0.503, 8.363, 23.528], [8.536, 6.472, 19.357], [8.326, 10.14, 19.244], [9.257, 6.337, 17.507], [1.686, 3.148, 18.974], [5.78, 3.777, 13.885], [4.042, 4.392, 19.812], [8.15, 6.616, 21.519], [0.178, 6.615, 21.707], [5.752, 4.866, 23.526], [0.339, 1.825, 17.281], [9.62, 4.841, 19.862], [4.315, 4.866, 21.997], [5.75, 1.365, 23.528], [2.897, 3.111, 21.514], [2.943, 1.367, 23.477], [8.466, 3.465, 17.643], [8.148, 3.119, 21.517], [1.644, 6.302, 18.346], [5.43, 10.117, 21.708], [0.979, 6.299, 16.448], [10.485, 3.366, 13.409], [5.129, 6.135, 10.333], [0.423, 8.356, 16.792], [0.362, 5.061, 13.061], [3.892, 1.671, 19.745], [6.591, 6.156, 12.768], [8.976, 8.178, 16.495], [7.461, 2.717, 13.732], [9.599, 6.411, 15.062], [5.738, 4.68, 11.946], [1.594, 10.412, 15.602], [9.818, 0.698, 15.854], [9.616, 7.306, 12.4], [2.08, 1.077, 13.875], [7.158, 6.613, 15.79], [6.232, 6.838, 14.275], [6.181, 4.274, 16.472], [2.44, 4.971, 15.278], [3.42, 4.865, 12.327]]}, "structure_after_r2SCAN": {"cell_angstrom": [10.5, 10.5, 29.0], "elements": "O O O Si O O Si Si O O O O O O Si O O Si Si O O O Si O O Si Si Si Si O O O Si Si O O O O O O O O O Si O Si O O O O O O Si Si Si O Si O Si O Si O O Si O Si Si O O O O O O O Hf O O O Hf O O O Hf O O O O Hf Hf Hf O Hf Hf Hf O Hf Hf O Hf O Hf Hf O O O Hf Hf O O O O O Hf O O O Hf O O O Hf Hf O Hf O Hf Hf O O O O O O O O O Hf O O O O O O O Sc Al O O O O O Sc Sc O Sc O Sc O Sc O Al O O O", "tags": "00101011101100111000011000001111010101111000110011001100011111110000110021212221121112122211212111211121221221111212221222212111111222112222121211111111111111111111", "positions_angstrom": [[1.993, 1.491, 9.065], [4.124, 2.274, 7.668], [8.96, 9.364, 14.813], [9.264, 4.665, 6.144], [9.16, 9.072, 10.308], [5.684, 2.677, 5.637], [4.607, 9.899, 9.707], [2.916, 3.368, 11.685], [8.096, 0.97, 10.413], [8.797, 4.752, 7.699], [7.648, 7.064, 10.506], [2.707, 7.861, 16.301], [2.145, 7.383, 8.128], [10.11, 0.345, 8.821], [5.368, 5.515, 8.697], [7.586, 8.977, 12.371], [3.178, 3.485, 10.076], [0.971, 0.713, 8.058], [4.201, 2.12, 6.062], [4.209, 0.537, 5.7], [8.827, 8.846, 6.154], [1.598, 2.751, 12.357], [8.714, 10.353, 9.42], [0.707, 1.694, 6.775], [6.186, 9.282, 6.133], [2.077, 8.446, 6.896], [9.853, 7.606, 6.463], [4.667, 9.713, 6.521], [4.954, 1.056, 12.028], [3.23, 7.903, 12.504], [9.293, 2.386, 12.354], [6.543, 4.504, 9.26], [0.854, 7.152, 9.093], [8.362, 2.439, 11.041], [7.365, 2.613, 7.768], [4.314, 4.909, 7.744], [4.688, 10.034, 8.11], [3.174, 9.478, 10.372], [3.158, 2.382, 14.948], [8.813, 3.878, 14.452], [1.507, 10.072, 12.507], [10.065, 7.369, 8.09], [2.804, 2.816, 5.489], [7.881, 3.848, 8.685], [5.082, 0.769, 10.437], [2.914, 3.112, 19.688], [1.689, 9.894, 7.5], [1.978, 3.761, 7.766], [4.23, 2.495, 12.135], [6.132, 6.934, 8.313], [3.549, 8.567, 6.22], [7.71, 10.076, 8.157], [2.855, 9.392, 11.999], [10.268, 6.497, 13.555], [2.926, 2.761, 8.635], [8.186, 3.61, 5.471], [1.425, 3.113, 6.381], [5.692, 8.809, 10.216], [8.516, 8.086, 11.43], [4.79, 9.592, 17.17], [6.189, 7.337, 9.905], [3.926, -0.017, 12.716], [6.278, 0.966, 12.928], [1.729, 9.193, 16.557], [9.304, 6.249, 5.727], [7.235, 2.443, 6.145], [7.643, 9.903, 6.546], [7.726, 0.898, 5.855], [8.896, 3.391, 9.849], [1.112, 7.231, 14.122], [0.268, 4.088, 5.81], [0.856, 7.983, 5.912], [8.028, 4.888, 23.36], [7.95, 1.193, 14.899], [1.483, 3.135, 22.984], [6.002, 8.578, 14.763], [8.025, 1.389, 23.356], [0.012, 10.136, 21.598], [9.398, 8.386, 21.885], [9.248, 1.366, 19.692], [7.275, 8.226, 17.916], [0.01, 3.138, 21.597], [2.784, 6.305, 13.606], [0.503, 2.238, 14.647], [6.742, 5.529, 19.042], [2.735, 10.143, 21.401], [4.186, 8.487, 19.751], [1.484, 10.136, 22.986], [1.484, 6.635, 22.98], [6.735, 6.636, 22.988], [2.298, 9.536, 18.082], [9.89, 3.035, 18.734], [4.15, 8.388, 21.882], [2.941, 7.529, 18.383], [2.778, 8.388, 23.352], [5.262, 4.69, 18.15], [8.358, 4.879, 16.125], [6.303, 0.221, 19.102], [6.731, 3.136, 22.984], [9.101, 8.4, 19.777], [7.266, 9.959, 14.007], [1.645, 3.084, 16.382], [0.335, 1.387, 23.412], [4.58, 6.508, 17.664], [2.778, 4.886, 23.35], [9.398, 1.386, 21.885], [4.337, 4.032, 15.251], [5.587, 8.39, 23.412], [5.26, 3.135, 21.594], [4.531, 6.164, 14.631], [8.926, 10.198, 17.319], [3.638, 3.619, 17.184], [5.731, 7.937, 16.766], [2.737, 6.638, 21.396], [0.153, 4.382, 16.604], [5.262, 6.638, 21.598], [4.145, 1.386, 21.884], [0.337, 4.889, 23.41], [7.021, 3.15, 11.622], [7.986, 10.137, 21.401], [6.733, 10.136, 22.984], [9.396, 4.887, 21.885], [8.028, 8.386, 23.358], [4.416, 10.302, 18.944], [0.337, 8.384, 23.411], [8.418, 6.514, 19.242], [8.185, 10.146, 19.145], [9.194, 6.346, 17.41], [1.554, 3.203, 18.878], [5.719, 3.766, 13.827], [3.91, 4.42, 19.711], [7.985, 6.636, 21.402], [0.012, 6.636, 21.59], [5.586, 4.886, 23.409], [0.224, 1.853, 17.214], [9.48, 4.86, 19.765], [4.149, 4.886, 21.88], [5.584, 1.386, 23.411], [2.731, 3.132, 21.397], [2.777, 1.388, 23.36], [8.402, 3.472, 17.561], [7.982, 3.14, 21.4], [1.563, 6.265, 18.262], [5.264, 10.137, 21.592], [0.862, 6.31, 16.394], [10.407, 3.367, 13.367], [5.08, 6.13, 10.291], [0.337, 8.361, 16.703], [0.338, 5.059, 13.041], [3.743, 1.688, 19.629], [6.55, 6.146, 12.72], [8.892, 8.202, 16.432], [7.396, 2.686, 13.689], [9.47, 6.421, 14.964], [5.67, 4.66, 11.932], [1.516, 10.416, 15.534], [9.73, 0.703, 15.782], [9.605, 7.271, 12.294], [2.002, 1.063, 13.805], [7.041, 6.561, 15.741], [6.142, 6.815, 14.219], [6.101, 4.202, 16.411], [2.351, 4.947, 15.249], [3.37, 4.822, 12.316]]}, "run_times": ["melt and quench of 2 cells with the learned potential PET-MAD, 64 runs (164 atoms): 2,057 to 5,938 s each on 4 vCPUs (AMD EPYC, Intel Xeon).", "r²SCAN relaxation, 128 runs (164 atoms): 103 to 852 s each on 16 vCPUs (AMD EPYC, Intel Xeon).", "HSE06 single point, 4 runs (164 atoms): 403 to 654 s each on 16 vCPUs (AMD EPYC)."]}